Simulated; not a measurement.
{"formula": "KZn2PuCl8", "space_group": "R-3", "property": "effective masses", "method": {"name": "r²SCAN+rVV10 without spin–orbit coupling or phonons, as the bare bands' conductivity masses, averaged over each edge's carriers at 300 K", "program": "The DFT code and BoltzTraP2 26.3.1"}, "notes": ["A carrier's mass is the harmonic mean over directions.", "The distance to the next band is the least at one k-point, among the states within 0.1 eV of the edge.", "The masses are averaged over magnetic domains.", "A density-of-states mass is that of one band with both spins which would hold as many carriers.", "The moments are held in their order, which a real crystal may have lost at 300 K. Another order, even of nearly the same energy, can halve or double a heavy mass.", "Values are capped at 50 mₑ. A heavier mass is only rough, and the interpolation's noise can make it far too light.", "In reality an actinide's 5f bands are much changed by spin–orbit coupling and by correlation, which are left out, so the figures for any edge that is made of them are only a rough guide.", "Coordinates of k are in the reciprocal axes of the conventional cell.", "The remaining notes are on the crystal's structure and ground state.", "A partly filled 5f shell has several states in r²SCAN, and a calculation can end in one that is up to 0.1 eV per atom above the lowest, with another gap and another ranking of the magnetic orders.", "r²SCAN puts the filled 5f levels of plutonium too high and the empty ones too low, so the real gap may be much wider than r²SCAN's, as it was by 1.5 to 2 eV in our tests of three dioxides.", "With spin–orbit coupling a gap in r²SCAN+rVV10 is usually too narrow, so it needn't be nearer the real one than the gap without.", "r²SCAN+rVV10 can choose the wrong magnetic order, or give one to a crystal that really has none."], "caution": "Some of these results are doubtful; see the notes after them.", "values": {"electron_mass_mₑ": "over 50", "electron_masses_by_direction_mₑ": {"in the ab plane": "over 50", "along c": "over 50"}, "electron_density_of_states_mass_mₑ": 17, "effective_density_of_conduction_states_at_300_K_per_cm3": 1.8e+21, "conduction_bottom_at": "zone-boundary point k = (0.5, 0, 0.5)", "distance_to_the_next_conduction_band_of_its_spin_eV": 0.0, "distance_to_the_conduction_bottom_of_the_other_spin_eV": 1.64, "hole_mass_mₑ": "over 50", "hole_masses_by_direction_mₑ": {"in the ab plane": "over 50", "along c": "over 50"}, "hole_density_of_states_mass_mₑ": 18, "effective_density_of_valence_states_at_300_K_per_cm3": 1.9e+21, "valence_top_at": "zone-boundary point k = (0, 0.5, 1)", "distance_to_the_next_valence_band_of_its_spin_eV": 0.19, "distance_to_the_valence_top_of_the_other_spin_eV": 1.3}, "structure": {"cell": {"a": 6.332, "c": 27.511}, "sites": [["K", "3a", 0, 0, 0], ["Zn", "6c", 0, 0, 0.2564], ["Pu", "3b", 0, 0, 0.5], ["Cl", "6c", 0, 0, 0.3356], ["Cl", "18f", 0.0088, 0.3206, 0.8918]], "relaxed_in": "r²SCAN+rVV10", "starting_structure": "a calculated one from the Alexandria database"}, "ground_state": {"method": "r²SCAN+rVV10", "program": "dft", "energy_above_hull_meV_per_atom": 63, "magnetic_order": "ferromagnetic", "kind_of_order_is_decided_in_this_method": false}, "notes_on_the_results": {"notes": ["Electrons, whose edge lies at the zone-boundary point k = (0.5, 0, 0.5): 54 mₑ in the ab plane and 1500 along c, with a harmonic mean of 80. Their density-of-states mass, that of one band with both spins which would hold as many carriers as all their valleys do, is 17.4 mₑ. At the edge's own wavevector, the next band of its spin lies 0.04 eV higher. Among the states within 0.1 eV of the edge, that vertical distance falls to zero. The other spin's edge lies about 1.64 eV higher.", "The valence band comes within 0.02 eV of its top at the zone-boundary point k = (0.5, 0, 0.5) too.", "Holes, whose edge lies at the zone-boundary point k = (0, 0.5, 1): 260 mₑ in the ab plane and 3800 along c, with a harmonic mean of 380. Their band comes within 0.02 eV of that edge at the zone-boundary point k = (0.5, 0, 0.5), where the gap counts as direct. Their density-of-states mass, that of one band with both spins which would hold as many carriers as all their valleys do, is 17.9 mₑ. At the edge's own wavevector, the next band of its spin lies 0.22 eV lower. Among the states within 0.1 eV of the edge, that vertical distance falls to about 0.19 eV. The other spin's edge lies about 1.30 eV lower.", "The gap of these bands, 1.07 eV, is well under HSE06's, 3.67, so their edges may be other states than the real ones, or have other shapes.", "The remaining notes are on the crystal's structure and ground state.", "The ground state's moments on plutonium are the spins alone, without the orbital moments that spin–orbit coupling brings. The real moments on plutonium, and their order, may be quite different, or they may vanish.", "The magnetic order is undecided, since the lowest states are too close to rank with confidence.", "A distortion to a lower symmetry strains the crystal by up to 0.3% and shifts atoms by up to 0.01 Å, which is averaged out in the structure that is given."], "on_the_method": {"known_error": "We have no test on magnets or on bands as narrow as its electrons' and holes', whose masses depend strongly on the functional, and whose real carriers often hop as small polarons."}}, "run_times": {"this_property": ["r²SCAN+rVV10 single point with band energies, 4 runs (12 atoms, 140 k-points, spin-polarised): from 3.4 min (bands at 106 k-points) to 4.0 min (bands at 24 k-points) on 16 vCPUs (Intel Xeon), summing to 15 min.", "BoltzTraP2, band interpolation and Boltzmann transport (12 atoms, 5 bands, 106 irreducible k-points): 4 s on 4 vCPUs (AMD EPYC).", "Together these used 3.9 vCPU-hours."]}}